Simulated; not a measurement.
{"formula": "YPd5Al2", "space_group": "I4/mmm", "property": "dilute substitutional solute", "of": {"solute": "Cu"}, "method": {"name": "r²SCAN supercell, relaxed in a fixed cell and corrected for its strain", "program": "dft", "known_error": "In pure non-magnetic metals, plain r²SCAN missed 22 measured heats of solution by 0.13 eV on average and up to 0.5, 32 changes of volume by 0.6 Å³ and up to 3.8, with transition metals' the worst, and 18 bindings with a vacancy by 0.07 eV and up to 0.2, and all three heats at saturation were 0.3 to 0.7 eV too high; no compound was checked."}, "notes": ["One atom of Cu took the place of one of Al or Pd or Y in a supercell of 72 atoms that repeats every 11.5 Å, and the atoms were relaxed in the fixed cell. Each of four unlike sites was calculated.", "An element's sites are numbered in the order in which the structure lists them."], "structure": {"cell": {"a": 4.111, "c": 14.871}, "sites": [["Y", "2a", 0, 0, 0], ["Pd", "2b", 0, 0, 0.5], ["Pd", "8g", 0, 0.5, 0.1448], ["Al", "4e", 0, 0, 0.2533]], "relaxed_in": "r²SCAN", "starting_structure": "a calculated one from the Materials Project"}, "values": {"replaces": "Al", "heat_of_solution_from_its_element_eV": 0.09, "chemical_potential_of_the_replaced_atom_for_that_heat_from_its_element_eV": -1.57, "heat_of_solution_at_saturation_eV": 0.16, "change_of_volume_Å3_per_solute_atom": -2.2}, "ground_state": {"method": "r²SCAN", "program": "dft", "energy_above_hull_meV_per_atom": 0, "magnetic_order": "none"}, "notes_on_the_results": {"notes": ["Its heat of solution on Al is 0.09 eV, counted from fcc Cu (space group Fm-3m). That is for the growth of the host that favours the solute most, with a chemical potential, counted from the element at 0 K, of −1.57 eV for Al, in equilibrium with solid Pd₂Al from the Materials Project and solid Y₈Pd₂₄Al (structure by analogy). The heat would be 0.21 eV on Pd1, 0.23 eV on Pd2 and 1.19 eV on Y, in the growth that favours each. So those differences needn't be site preferences. The Cu prefers the site of Al to that of Pd1 by 0.60 eV where the host is grown poorest in Al or Y, and the site of Pd1 to that of Al by 0.53 eV where it is poorest in Pd. At saturation the heat on Al is 0.16 eV, with chemical potentials, counted from the elements at 0 K, of −0.07 eV for Cu and −1.57 eV for Al, in equilibrium with solid Pd₂Al from the Materials Project, solid Pd₂CuAl from OQMD and solid Y₈Pd₂₄Al (structure by analogy). That heat depends on how stable solid Pd₂CuAl and solid Y₈Pd₂₄Al really are, for which only a predicted structure was used. The higher the heat at saturation, the less dissolves.", "With the Cu on Al, relaxing moves the nearest atoms: 8 Pd by 0.03 Å outwards; 4 Al by 0.08 Å inwards. The Cu stays on the site, and as nearest neighbours has 8 Pd at 2.59 to 2.64 Å and 4 Al at 2.83 Å. By the cell's stress and the host's bulk modulus, each atom of Cu would shrink the crystal by 2.2 Å³, or 14% of a mean atom's volume. The Cu has next to no moment.", "On Pd1 the Cu would change the volume by −1.2 Å³, and has 8 Pd at 2.94 Å and 4 Y at 2.95 Å. On Pd2 it would change the volume by −1.7 Å³, and has 4 Al at 2.59 to 2.65 Å, 6 Pd at 2.85 to 2.89 Å and 2 Y at 2.97 Å. On Y it would change the volume by −10.5 Å³, and has 12 Pd at 2.85 to 2.90 Å.", "No site between the atoms was calculated. Each cell was relaxed again after the Cu had been pushed 0.3 Å off its place, so that no symmetry could hold it. That gained no more than 0.02 eV. A lower form may still have been missed. Zero-point motion and the entropy of vibrations are left out."]}, "run_times": {"this_property": ["Choice of a supercell: 2 s on 16 vCPUs (Intel Xeon).", "r²SCAN single point, 3 runs (8 atoms, 1,125 k-points): 14 to 25 s each on 4 vCPUs, summing to 55 s.", "r²SCAN single point, 8 runs (72 atoms): from 31 s (16 k-points, spin-polarised) to 2.6 min (5×5×5 k-mesh) on 16 vCPUs (AMD EPYC), summing to 10 min.", "r²SCAN relaxation in a fixed cell, 12 runs (72 atoms, 16 k-points): from 19 s (4 steps) to 2.8 min (5 steps) on 16 vCPUs (AMD EPYC), summing to 12 min.", "Together these used 5.8 vCPU-hours.", "Its runs, timed or not, include those on the perfect crystal, but not any shared ones behind its elements' energies and its competing phases."]}}